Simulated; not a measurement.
{"formula": "TeO2", "space_group": "P4_12_12", "property": "a dopant's or impurity's charge states, levels and formation energy", "of": {"defect": "Sr on Te's site"}, "series": ["Guests on Te's site in TeO2 (P4_12_12)", "Sr on Te's site in different crystals"], "results": {"r²SCAN": {"method": {"name": "r²SCAN supercell at one k-point, searched from several starting structures in PBEsol, corrected for its size, and set against HSE06's band edges, with the energies of the states that are stable or nearly so from a larger supercell of 96 atoms", "program": "VASP 6.6.1 for the supercells and the alignment of the band edges, and our DFT code for the host's permittivities, gap in HSE06 and competing phases, with our own scripts for the search, the relaxations and the size correction", "known_error": "As it's run here, against 16 measured levels of s and p elements on a site (12 in Si or Ge), this method was 0.09 eV off on average, or 7% of the gap (34% at worst), where guessing mid-gap is 31% off. That passed our mark. It gave no value for 2 more. The tests of the method as it's run here weren't blind: the calculation, and our rules for which values count, were refined after results on those cases had been seen, though nothing was fitted to them. Formation energies were checked only for 8 interstitial 3d metals in Si, and were 0.43 eV (16%) from measured ones on average, and mostly too low.", "formation_energies": "They are VASP's, all lowered by 0.01 eV, which is our DFT code's difference from it on single points at a charge of −2, each with its own elements. That is because VASP's PAW files here are lighter."}, "values": {"host_band_gap_in_HSE06_eV": 4.17, "stable_charges": [0, -2], "further_charges_may_be_stable": true, "transition_levels": [{"charges": "0/-2", "above_valence_band_eV": 1.3, "below_conduction_band_eV": 2.86}], "formation_energy_with_fermi_level_at_valence_band_top_eV": {"0": 2.71, "-2": 5.32}, "formation_energy_with_fermi_level_in_mid_gap_eV": 1.15, "growth_for_these_energies": {"favours_the_defect": "most", "chemical_potentials_from_elements_at_0_K_eV": {"Sr": -6.32, "Te": -0.61}, "in_equilibrium_with": ["solid SrTe₃O₈ from the Materials Project"]}}, "bader_charges": {"method": "Bader's partition of r²SCAN's density in our DFT code, on VASP's structures and spins, in units of e. They are usually much smaller than formal charges.", "by_the_cell's_charge": {"0": {"guest": 1.68, "atom_that_it_replaces": 2.48, "nearest_neighbours": [{"element": "O", "count": 7, "mean_charge": -1.23, "in_the_perfect_crystal": -1.24}]}, "−2": {"guest": 1.65, "atom_that_it_replaces": 2.48, "nearest_neighbours": [{"element": "O", "count": 8, "mean_charge": -1.26, "in_the_perfect_crystal": -1.24}]}}}, "second_code": {"method": "Our DFT code repeated the stable states in r²SCAN as single points on VASP's structures and spins, with its own PAW files and its own energies of the elements. It then searched each for a lower electronic state, with the spin free and the atoms held. The structures, the band edges, any change in a larger supercell and any hydrogen-like estimate are taken from the first calculation, so those aren't checked.", "formation_energy_from_the_elements_in_mid_gap": {"VASP_eV": -4.55, "dft_eV": -4.56, "difference_as_percent": -0.3}, "search_by_charge": {"0": "It found no state more than 0.05 eV lower.", "−2": "It found no state more than 0.05 eV lower."}}}, "HSE06": {"method": {"name": "HSE06 supercell at one k-point, with the atoms relaxed from where r²SCAN left them after a search in PBEsol, and corrected for its size, with r²SCAN's changes of energy in a larger supercell of 96 atoms", "program": "Our DFT code, after the semilocal runs in VASP 6.6.1, with our own scripts for the search, the relaxations and the size correction", "known_error": "As it's run here, against 18 measured levels of s and p elements on a site (13 in Si or Ge), this method was 0.08 eV off on average, or 9% of the gap (36% at worst), and mostly too high, where guessing mid-gap is 32% off. That passed our mark. The tests of the method as it's run here weren't blind: the calculation, and our rules for which values count, were refined after results on those cases had been seen, though nothing was fitted to them."}, "values": {"host_band_gap_eV": 4.2, "stable_charges": null, "transition_levels": [{"charges": "0/-2", "above_valence_band_eV": null, "below_conduction_band_eV": null}]}}, "DD-RSH-CAM": {"method": {"name": "DD-RSH-CAM supercell at one k-point, with the atoms relaxed from where r²SCAN left them after a search in PBEsol, and corrected for its size, with r²SCAN's changes of energy in a larger supercell of 96 atoms", "program": "Our DFT code, after the semilocal runs in VASP 6.6.1, with our own scripts for the search, the relaxations and the size correction", "known_error": "As it's run here, against 16 measured levels of s and p elements on a site (13 in Si or Ge), this method was 0.10 eV off on average, or 10% of the gap (42% at worst), and mostly too high, where guessing mid-gap is 31% off. That passed our mark. It gave no value for 2 more. The tests of the method as it's run here weren't blind: the calculation, and our rules for which values count, were refined after results on those cases had been seen, though nothing was fitted to them."}, "values": {"host_band_gap_eV": 4.97, "stable_charges": null, "transition_levels": [{"charges": "0/-2", "above_valence_band_eV": null, "below_conduction_band_eV": null}]}}}, "formation_energy_from_the_elements_in_mid_gap": {"about": "The guest comes from its element at 0 K, and any atom that it replaces returns to its own, so no compound limits their chemical potentials. The Fermi level is in the middle of HSE06's gap, and each method has its own lowest charge there. The elements have r²SCAN's structures and magnetic orders in each method, but for weak moments and moves worth under 0.05 eV, and any change that r²SCAN found in a larger supercell is added in each. Unless it's noted otherwise, the r²SCAN and rev-vdW-DF2 values are VASP's, shifted by our DFT code's difference from it on single points in r²SCAN. The HSE06 value comes from the same code and supercells as its levels, with no dispersion forces. The rev-vdW-DF2 value comes from single points in VASP on r²SCAN's structures and spins, at each charge within 0.5 eV of the lowest in r²SCAN. HSE06's and rev-vdW-DF2's formation energies haven't been checked against measurements.", "r²SCAN": {"program": "VASP, shifted towards our DFT code", "charge": -2, "energy_eV": -4.56}, "HSE06": {"program": "our DFT code", "charge": -2, "energy_eV": -4.57, "by_charge_with_fermi_level_at_valence_band_top_eV": {"−2": -0.37}}, "rev-vdW-DF2": {"program": "VASP, shifted towards our DFT code", "charge": -2, "energy_eV": -4.46}, "agreement": {"on_the_sign": "they agree", "spread_eV": 0.11, "spread_as_percent_of_the_mean_size": 2}}, "explaining_quantities": {"about": "These are for the first supercell, and the charges that came out stable, except those whose energy is only an estimate. Each functional relaxes from the last one's structure, and stops once it's predicted to gain under 8 meV more (16 in r²SCAN, after its first step), so distances may be a few hundredths of an Å off its own minimum, or still the last one's. One k-point can split bonds that should be equal, by as much as 6% for a soft centre in a narrow gap, and so a splitting of that size doesn't show a real distortion. A guest's move off its site may be false too. Orbitals are Kohn–Sham ones at the supercell's one k-point, which misses the band edges, and count from that functional's own valence-band top with no correction for the cell's charge, so they aren't transition levels. The nearest atoms needn't all be bonded.", "host_band_edges_on_r²SCAN's_structure_with_the_mean_potentials_aligned": {"r²SCAN": {"valence_band_top_eV": 0.0, "conduction_band_bottom_eV": 3.41}, "HSE06": {"valence_band_top_eV": -0.56, "conduction_band_bottom_eV": 3.61}}, "host_static_permittivity_in_r²SCAN_principal_values": [19.5, 19.5, 24.2], "r²SCAN": {"moments_and_shares": "within VASP's atomic spheres", "nearest_atoms_of_the_replaced_atom_Å": {"O": [1.88, 1.88, 2.12, 2.12]}, "by_charge": {"0": {"nearest_atoms_Å": {"O": [2.4, 2.42, 2.51, 2.61, 2.65, 2.86, 2.88, 2.99]}, "guest_off_its_site_Å": 0.62, "largest_move_of_a_host_atom_Å": 1.13, "the_cell's_moment_μB": 0, "highest_filled_orbital": {"eV": 0.12, "percent_on_the_guest": 0}, "lowest_empty_orbital": {"eV": 2.29, "percent_on_the_guest": 0}}, "-2": {"nearest_atoms_Å": {"O": [2.42, 2.42, 2.42, 2.43, 2.7, 2.71, 2.89, 2.91]}, "guest_off_its_site_Å": 0.56, "largest_move_of_a_host_atom_Å": 0.34, "the_cell's_moment_μB": 0, "highest_filled_orbital": {"eV": 0.19, "percent_on_the_guest": 0}, "lowest_empty_orbital": {"eV": 3.43, "percent_on_the_guest": 0}}}}, "HSE06": {"moments_and_shares": "Hirshfeld's and Voronoi's, in our DFT code", "nearest_atoms_of_the_replaced_atom_Å": {"O": [1.87, 1.87, 2.11, 2.11]}, "by_charge": {"0": {"is_settled": false, "nearest_atoms_Å": {"O": [2.4, 2.49, 2.6, 2.66, 2.87, 2.89]}, "guest_off_its_site_Å": 0.62, "largest_move_of_a_host_atom_Å": 1.15, "the_cell's_moment_μB": 0, "highest_filled_orbital": {"eV": 0.05, "percent_on_the_guest": 0}, "lowest_empty_orbital": {"eV": 3.38, "percent_on_the_guest": 0}}, "-2": {"is_settled": false, "nearest_atoms_Å": {"O": [2.41, 2.42, 2.41, 2.42, 2.7, 2.72, 2.91, 2.93]}, "guest_off_its_site_Å": 0.56, "largest_move_of_a_host_atom_Å": 0.33, "the_cell's_moment_μB": 0, "highest_filled_orbital": {"eV": 0.09, "percent_on_the_guest": 0}, "lowest_empty_orbital": {"eV": 4.24, "percent_on_the_guest": 0}}}}, "DD-RSH-CAM": {"moments_and_shares": "Hirshfeld's and Voronoi's, in our DFT code", "nearest_atoms_of_the_replaced_atom_Å": {"O": [1.85, 1.85, 2.09, 2.09]}, "by_charge": {"0": {"is_settled": false, "nearest_atoms_Å": {"O": [2.46, 2.6, 2.7, 2.86, 2.89]}, "guest_off_its_site_Å": 0.65, "largest_move_of_a_host_atom_Å": 1.19, "the_cell's_moment_μB": 0, "highest_filled_orbital": {"eV": -0.02, "percent_on_the_guest": 0}, "lowest_empty_orbital": {"eV": 4.41, "percent_on_the_guest": 0}}, "-2": {"is_settled": false, "nearest_atoms_Å": {"O": [2.42, 2.42, 2.72, 2.73, 2.91, 2.93]}, "guest_off_its_site_Å": 0.59, "largest_move_of_a_host_atom_Å": 0.31, "the_cell's_moment_μB": 0, "highest_filled_orbital": {"eV": -0.06, "percent_on_the_guest": 0}, "lowest_empty_orbital": {"eV": 5.0, "percent_on_the_guest": 0}}}}}, "structure": {"host": {"relaxed_in": "r²SCAN", "relaxed_by": "our DFT code", "cell": {"a": 4.844, "c": 7.703}, "sites": [["Te", "4a", 0.0299, 0.0299, 0], ["O", "8b", 0.1388, 0.2619, 0.1841]], "starting_structure": "a measured one from the Crystallography Open Database"}, "defect_in_r²SCAN": {"supercell_vectors_Å": [[-9.689, 0.0, 0.0], [0.0, -9.689, 0.0], [-4.844, -4.844, 7.703]], "the_16_nearest_atoms_from_the_guest_by_charge_Å": {"0": [["O", 2.13, -1.01, 0.45], ["O", -0.97, 2.18, -0.39], ["O", 0.94, 1.4, 1.86], ["O", -0.92, -0.39, 2.41], ["O", -0.5, -1.12, -2.35], ["O", 1.17, 0.92, -2.44], ["O", -2.73, -0.77, 0.54], ["O", -0.91, -2.81, -0.47], ["Te", -2.27, -1.99, 1.92], ["Te", 0.05, 0.08, -3.64], ["Te", -2.14, -2.42, -1.86], ["O", -3.31, 1.05, -1.41], ["O", 0.98, -3.34, 1.45], ["Te", -1.96, 2.63, -1.87], ["Te", 0.22, 0.15, 3.79], ["O", -1.37, 1.41, -3.26]], "-2": [["O", 1.42, 0.92, -1.74], ["O", 0.9, 1.46, 1.72], ["O", 2.12, -1.08, 0.46], ["O", -1.1, 2.11, -0.46], ["O", -0.98, -0.5, 2.46], ["O", -0.47, -1.01, -2.47], ["O", -2.72, -0.83, 0.53], ["O", -0.85, -2.73, -0.53], ["Te", -2.31, -2.05, 1.92], ["Te", -2.05, -2.31, -1.94], ["O", 0.96, -3.39, 1.42], ["O", -3.41, 0.96, -1.44], ["Te", 2.6, -2.1, 1.9], ["Te", -2.1, 2.59, -1.93], ["Te", 0.18, 0.05, 3.87], ["Te", 0.08, 0.16, -3.87]]}}}, "notes": {"on all the methods": ["Charges from 0 to −2 were calculated, in a supercell of 48 atoms whose images lie 9.7 Å apart. There, at one mean-value k-point, away from Γ, VASP relaxed 31 defect structures with PBEsol, and then, with r²SCAN, the best at each charge that the defect held. A relaxation stops, often at its first step in the second functional, once it is predicted to gain under 4 meV more in the first or 8 meV in the second (16 after its first step), and that gain is counted. One that runs out of steps may have up to 50 meV left. The size correction (after Kumagai and Oba) uses a static permittivity of 19 to 24 by axis. Of the structures in PBEsol, 20 began from random distortions, at charges of 0, −1 and −2. Where PBEsol left other forms near the best there, the lowest few were relaxed in r²SCAN too. That stage found no clearly lower state that is counted.", "No run was made at a positive charge, since the search stops where PBEsol shows no level of the defect's own for more holes, so such a state isn't ruled out.", "This Sr has no valence electron left to give once the defect's charge is −2, so at 0 the further holes are on the host's atoms.", "Only the nearest neighbours are listed, so longer bonds may be left out.", "Every value leaves out spin–orbit coupling, which in r²SCAN narrows the host's gap by 0.09 eV (3%).", "The host was relaxed with its symmetry kept. On a coarser k-mesh that both codes took, VASP's gap with the supercell's PAW files differs from our DFT code's in HSE06 by +0.014 eV (+0.3%), and in DD-RSH-CAM by −0.061 eV (−1.2%). The conduction-band bottom is set by our DFT code's gap, so depths below it from VASP's cells would change by as much against VASP's own.", "DD-RSH-CAM's share of exact exchange comes from the electronic permittivity in r²SCAN, and wasn't made self-consistent. Fitted to the screening in the random-phase approximation on r²SCAN's bands, its inverse range is 1.34 Å⁻¹.", "The search can still miss a lower structure. In 91 settled defects of a random sample, twelve further random starting structures at each charge that they held lowered the least energy at some Fermi level by over 0.1 eV in 11, in r²SCAN's first supercell. The median of those falls was 0.4 eV (17% of the gap), and the largest 1.9 eV. Counting unstable charges too, 27 of 424 states fell by over 0.1 eV. This record's values include no such further random structures.", "To scale any error here, 0.1 eV is 2.4% of this crystal's gap in HSE06. The tests and other runs of ours that the methods' notes cite mostly used earlier builds of the programs."], "on r²SCAN": ["Aligned by the mean electrostatic potential, HSE06's valence-band top lies 0.56 eV below r²SCAN's, and its conduction-band bottom 0.20 eV above r²SCAN's, whose gap is 3.41 eV with the supercell's settings. Unless it is said below, a deep level stays put while those edges move, so its depth changes by that edge's shift.", "With r²SCAN, VASP also relaxed the states that are stable or nearly so in a larger supercell, of 96 atoms whose images lie 12.4 Å apart, and corrected them likewise. That changed their energies by +0.26 eV at 0 and −0.10 eV at −2. The results include those changes, while the structures are the first cell's. Any other charge takes the change of the nearest one that was repeated. Counting from the valence-band top, the first cell alone gave (0/−2) unsettled at 1.48 eV.", "The level (0/−2) is where those two charges cross, but the charge −1 may be stable between them, since the search for a trapped hole found, as its lowest, one that has at most a quarter of its orbital on any one atom, and whose depth this method can't give. Such a carrier can still be a small polaron that one atom shares with its neighbours. By r²SCAN or r²SCAN+rVV10, with the self-interaction taken out, most that we examined had over two thirds of their orbital on seven atoms. The charge of 0 may not be stable at all, since the state at a charge of −1 may lie lower.", "At a charge of −2, it has 8 O at 2.42 to 2.91 Å, where Te had 4 O at 1.88 to 2.13 Å, and lies 0.6 Å off the site. At a charge of 0, it has 7 O at 2.40 to 2.88 Å, where Te had 4 O at 1.88 to 2.13 Å, and lies 0.6 Å off the site, and one O atom has moved 1.1 Å away from the defect's site.", "These further numbers aren't settled. A state at a charge of −1 isn't counted, since a carrier might trap itself more deeply. If it is counted, then by r²SCAN's own states, at 0, −1 and −2, the metastable (−1/−2) lies 0.99 eV above the valence-band top. At a charge of −1 the search for a trapped hole found one that is bound by 1.13 eV, but only 25% of it lies on its leading atom. The distortion that traps the hole costs 1.42 eV, so that its light would peak at 1.61 eV.", "O₂ is taken as no richer than at 1000 K and 1 bar, and all else is at 0 K. With the Fermi level less than 1.51 eV below the conduction-band bottom its energy is below zero, so it would form until it had pushed the Fermi level back.", "The supercell's shape and volume were held, and the strain around this Sr reaches its images, so the formation energies may be too high or too low.", "HSE06 often makes so wide a gap too narrow, by a few tenths of an eV or, in the widest, by over 2 eV, so levels may lie further from one edge or both than is given, and one just inside the true gap may be missed. The edges' error also passes into the formation energies of charged states, and of those with a shallow or localised carrier.", "The chemical potentials rest on energies at 0 K in r²SCAN, by our DFT code, of the elements, the host and any competing phases, each relaxed within its symmetry and searched for lower magnetic states in small cells. Those phases were picked from lists of known and predicted crystals by earlier calculations and learned potentials' estimates, so one may have been missed. Unmeasured cells that seem to be only the host with a little of the guest weren't counted.", "The formation energy depends only on the difference between the two chemical potentials, and other pairs may give the same.", "Between the charges 0 and −2 this Sr's Bader charge changes by only 0.03 e, so the carriers that make that difference probably lie mostly on the host's atoms."], "on HSE06": ["Our DFT code then relaxed the perfect cell and three of the defect's structures in HSE06, on the same lattice. The perfect cell's atoms moved by up to 0.02 Å, which gained 0.09 eV, and the defect's structures were given the same moves beforehand. The valence-band top and the gap of 4.20 eV are HSE06's by our DFT code for the crystal's own cell, whose atoms were relaxed likewise, but on a k-mesh and with its symmetry kept. That widened the gap by 0.03 eV.", "At each structure's end our DFT code searched for a lower electronic state, with the net spin free. The atoms were held in that search, so it can miss a state that is lower only once they have moved. For the states that count it found none more than 0.03 eV lower.", "With r²SCAN, VASP also relaxed the states that are stable or nearly so in a larger supercell, of 96 atoms whose images lie 12.4 Å apart, and corrected them likewise. That changed their energies by +0.26 eV at 0 and −0.10 eV at −2. HSE06 wasn't run in that cell, and its energies at those charges are given the same changes. Any other charge takes the change of the nearest one that was repeated.", "As the Fermi level rises through the gap, the defect's charge seems to go from 0 to −2. (0/−2) isn't settled: at a charge of −1, the search for a trapped hole found, as its lowest, one that has at most a quarter of its orbital on any one atom, and whose depth this method can't give. Such a carrier can still be a small polaron that one atom shares with its neighbours. By r²SCAN or r²SCAN+rVV10, with the self-interaction taken out, most that we examined had over two thirds of their orbital on seven atoms. Whatever that state's energy, the charges 0 and −2 cross 1.23 eV above the valence-band top and 2.96 eV below the conduction-band bottom. The charge of 0 may not be stable at all, since the state at a charge of −1 may lie lower. No positive state was found to be stable in the gap.", "Counting from the valence-band top, the study from r²SCAN's energies, in HSE06's gap of 4.17 eV on r²SCAN's structure, has (0/−2) unsettled at 1.30 eV.", "At a charge of −2, it has 8 O at 2.41 to 2.93 Å, where Te had 4 O at 1.87 to 2.12 Å, and lies 0.6 Å off the site.", "The defect's own relaxation in HSE06 gained 0.05 eV at 0 and 0.02 eV at −2.", "These further numbers aren't settled. A state at a charge of −1 isn't counted, since a carrier is held only weakly or loosely, and a distortion that wasn't calculated might trap it. If it is counted, then by HSE06's own states, at 0, −1 and −2, the metastable (−1/−2) lies 0.77 eV above the valence-band top, and the uncounted state at a charge of −1 misses being stable by 0.46 eV.", "HSE06 often makes so wide a gap too narrow, by a few tenths of an eV or, in the widest, by over 2 eV, so levels may lie further from one edge or both than is given, and one just inside the true gap may be missed."], "on DD-RSH-CAM": ["Our DFT code then relaxed the perfect cell and three of the defect's structures in DD-RSH-CAM, on the same lattice. The perfect cell's atoms moved by up to 0.05 Å, which gained 0.74 eV, and the defect's structures were given the same moves beforehand. The valence-band top and the gap of 4.97 eV are DD-RSH-CAM's by our DFT code for the crystal's own cell, whose atoms were relaxed likewise, but on a k-mesh and with its symmetry kept. That widened the gap by 0.08 eV. DD-RSH-CAM's share of exact exchange falls from 100% at short range to 20% at long range, which is the inverse of the crystal's electronic permittivity, and is half way between at 0.4 Å.", "At each structure's end our DFT code searched for a lower electronic state, with the net spin free. The atoms were held in that search, so it can miss a state that is lower only once they have moved. For the states that count it found none more than 0.03 eV lower.", "With r²SCAN, VASP also relaxed the states that are stable or nearly so in a larger supercell, of 96 atoms whose images lie 12.4 Å apart, and corrected them likewise. That changed their energies by +0.26 eV at 0 and −0.10 eV at −2. DD-RSH-CAM wasn't run in that cell, and its energies at those charges are given the same changes. Any other charge takes the change of the nearest one that was repeated.", "As the Fermi level rises through the gap, the defect's charge seems to go from 0 to −2. (0/−2) isn't settled: at a charge of −1, the search for a trapped hole found, as its lowest, one that has at most a quarter of its orbital on any one atom, and whose depth this method can't give. Such a carrier can still be a small polaron that one atom shares with its neighbours. By r²SCAN or r²SCAN+rVV10, with the self-interaction taken out, most that we examined had over two thirds of their orbital on seven atoms. Whatever that state's energy, the charges 0 and −2 cross 1.70 eV above the valence-band top and 3.27 eV below the conduction-band bottom. The charge of 0 may not be stable at all, since the state at a charge of −1 may lie lower. No positive state was found to be stable in the gap.", "Counting from the valence-band top, the study from r²SCAN's energies, in HSE06's gap of 4.2 eV, has (0/−2) unsettled at 1.30 eV.", "The defect's own relaxation in DD-RSH-CAM gained 0.27 eV at 0 and 0.06 eV at −2.", "These further numbers aren't settled. A state at a charge of −1 isn't counted, since a carrier is held only weakly or loosely, and a distortion that wasn't calculated might trap it. If it is counted, then by DD-RSH-CAM's own states, at 0, −1 and −2, the metastable (−1/−2) lies 1.16 eV above the valence-band top, and the uncounted state at a charge of −1 misses being stable by 0.55 eV.", "In our tests on oxides of Zn, Cd or main-group metals, DD-RSH-CAM's gap was usually wider than the measured one, in nine of them by 0.7 eV on average. So this gap may be too wide, and levels may lie nearer one edge or both than is given."]}, "run_times": ["HSE06 single point, with a search for lower states, in our DFT code (48 atoms): 151 s on 8 vCPUs (AMD EPYC).", "HSE06 relaxation, with a search for lower states, in our DFT code, 4 runs (48 atoms): 140 to 582 s each on 8 vCPUs (AMD EPYC, Intel Xeon).", "HSE06 band edges of the host in our DFT code (12 atoms): 13 s on 16 vCPUs (AMD EPYC).", "HSE06 relaxation of the host's own cell in our DFT code (12 atoms): 64 s on 8 vCPUs (Intel Xeon).", "HSE06 band edges of the host in our DFT code (12 atoms): 73 s on 8 vCPUs (Intel Xeon).", "DD-RSH-CAM single point, with a search for lower states, in our DFT code (48 atoms): 201 s on 8 vCPUs (AMD EPYC).", "DD-RSH-CAM relaxation, with a search for lower states, in our DFT code, 5 runs (48 atoms): 189 to 1,439 s each on 8 vCPUs (AMD EPYC, Intel Xeon).", "DD-RSH-CAM band edges of the host in our DFT code (12 atoms): 32 s on 16 vCPUs (AMD EPYC).", "DD-RSH-CAM relaxation of the host's own cell in our DFT code (12 atoms): 380 s on 8 vCPUs (Intel Xeon).", "DD-RSH-CAM band edges of the host in our DFT code (12 atoms): 66 s on 8 vCPUs (AMD EPYC).", "HSE06 single point of a reference in our DFT code, 2 runs (1 to 3 atoms): 17 to 43 s each on 8 vCPUs (AMD EPYC).", "r²SCAN single point, with a search for lower states, in our DFT code, 3 runs (48 atoms): 40 to 92 s each on 8 vCPUs (Intel Xeon).", "r²SCAN single point of a reference in our DFT code, 2 runs (1 to 3 atoms): 3 to 10 s each on 8 vCPUs (AMD EPYC)."]}